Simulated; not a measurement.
{"formula": "SrIn3Ga2", "space_group": "Immm", "property": "orbital make-up of the electronic states", "method": {"name": "r²SCAN, with Löwdin's projections of the states", "program": "our DFT code", "known_error": "In our tests on 61 crystals, our DFT code and VASP agreed within 0.05 eV on a centre and 1 point on a share nine times in ten, but another choice of orbitals often changes a share by 10 to 60% of itself, and typically moves a centre by 0.1 eV, or by 0.3 for an early metal's d and 0.7 for a metal's p."}, "notes": ["Our DFT code projects the states on free atoms' orbitals, made orthogonal by Löwdin's method, and our own script averages over energy, so counts and shares are approximate.", "A shell's centre is the mean energy of the middle 80% of its filled states, over all its element's atoms, and its marks are the means around their 10% and 90% points. Its count includes its share of the bonds, so a formally empty shell has one too.", "Energies are from the Fermi level, and states are counted down to −17 eV. A shell may have gaps between its marks, so its centre is a mean and needn't be a level. Weight in a distant band can pull a mark far out, and the centre too.", "Densities of states are of both spins, and are converged to about 5%, except beside narrow peaks and in dips. Those at the Fermi level are averaged over about 0.1 eV, so beside a steep edge they take in its tail.", "The rest of the states lies in shells that aren't named, such as most elements' outer s, or in no orbital, as between the atoms. Most metals' empty p shells aren't projected on, so their neighbours' counts and shares take in part of that weight.", "The empty d shell of Sr is projected on for the shares, and not for the counts.", "The d shell of Sr is wide enough to take in part of the neighbours' states, so its weight at the Fermi level can be too high.", "These states are calculated without spin–orbit coupling, which would split In 5p."], "structure": {"cell": {"a": 4.626, "b": 8.514, "c": 15.458}, "sites": [["Sr", "4i", 0, 0, 0.1372], ["In", "4g", 0, 0.3341, 0], ["In", "8l", 0, 0.207, 0.3296], ["Ga", "4h", 0, 0.3486, 0.5], ["Ga", "4j", 0.5, 0, 0.3056]], "relaxed_in": "r²SCAN", "starting_structure": "a calculated one from the Alexandria database"}, "values": {"filled_shells": {"In 5s": {"electrons_per_atom": 1.2, "centre_eV": -5.18, "lower_mark_eV": -8.6, "upper_mark_eV": -1.3}, "In 5p": {"electrons_per_atom": 1.9, "centre_eV": -3.26, "lower_mark_eV": -7.8, "upper_mark_eV": -0.6}, "Ga 4s": {"electrons_per_atom": 1.2, "centre_eV": -6.26, "lower_mark_eV": -9.0, "upper_mark_eV": -2.0}, "Ga 4p": {"electrons_per_atom": 2.3, "centre_eV": -3.13, "lower_mark_eV": -6.9, "upper_mark_eV": -0.7}}, "states_at_the_fermi_level_per_eV_per_atom": 0.35, "mean_states_per_eV_per_atom_in_ranges_from_the_fermi_level": {"−1.5 to 0 eV": 0.38, "−0.3 to 0 eV": 0.37, "0 to 0.3 eV": 0.38, "0 to 1.5 eV": 0.43}, "shares_at_the_fermi_level_percent": {"In 5p": 38, "Ga 4p": 22, "Sr 4d": 15, "In 5s": 13, "Ga 4s": 8, "the rest": 3}, "states_at_the_fermi_level_per_eV_per_atom_of_its_element": {"Sr 4d": 0.32, "In 5s": 0.09, "In 5p": 0.26, "Ga 4s": 0.084, "Ga 4p": 0.23}}, "ground_state": {"method": "r²SCAN", "program": "our DFT code", "energy_above_hull_meV_per_atom": 90, "magnetic_order": "none"}, "notes_on_the_results": {"notes": ["Within 1.5 eV of the Fermi level the density of states, per eV and atom and averaged over about 0.1 eV, is highest (0.55) at the upper end of that range. Within 1.5 eV of the Fermi level it is lowest (0.34) at −0.60 eV."]}, "run_times": {"this_property": ["Our DFT code, r²SCAN single point with density of states, 2 runs (12 atoms, 8×8×8 k-mesh, 15×15×15 k-mesh for the density of states): 2.1 to 2.6 min each on 16 vCPUs (Intel Xeon).", "Of these, the runs added for the analysis of the shells (methods run: r²SCAN) used 34 vCPU-minutes.", "Of these, the runs added for the analysis of the Fermi level (methods run: r²SCAN) used 42 vCPU-minutes.", "A calculation may also rest on runs that weren't added for it."]}}